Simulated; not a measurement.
{"formula": "NbCoRhCu", "space_group": "F-43m", "property": "magnetic ground state among collinear orders", "method": {"name": "r²SCAN", "program": "dft", "known_error": "On metals of V to Ni other than oxides and halides in our tests, it told rightly whether a magnet has a net moment or is an antiferromagnet in 82 of 96, made strong magnets' net moments 14% too large on average, and gave moments to 13 of 22 that have no magnetic order. Its competing phases and elements may have used any of our builds. Put on one zero, their energies agreed within 0.13 meV per atom in nine of ten, but about one magnetic run in fifty ended in another state."}, "notes": ["The moments are spins alone, and a site's is that within a sphere whose radius is about 0.4 of its atom's shortest bond.", "r²SCAN puts the magnetic metals Cr, Fe and Co too low in energy beside many of their compounds, so one that has been made can seem unstable, most of all where that element is among its competing phases.", "Plain r²SCAN's moments in the antiferromagnetic metals that we tested were about right where the measured ones are large, but 1 to 2 μB too high where those are about 2 μB or less. Plain r²SCAN also gives moments, small or large, to many metals that have no magnetic order."], "caution": "Some of these results are doubtful; see the notes after them.", "values": {"magnetic_order": "antiferromagnetic", "kind_of_order_is_decided_in_this_method": true, "net_moment_μB_per_formula_unit": 0.0, "site_moments_μB": {"Co": [1.36, -1.36], "Rh": [0.25, -0.25]}, "list_of_orders": [{"order": "the ground state's order (spins opposed in 2/3 of the Co–Co pairs at 4.24 Å and none at 5.99 Å)", "energy_meV_per_magnetic_atom": -71}, {"order": "spins opposed in 2/3 of the Co–Co pairs at 4.24 Å and 1/3 at 5.99 Å", "energy_meV_per_magnetic_atom": -65}, {"order": "spins opposed in half of the Co–Co pairs at 4.24 Å and all at 5.99 Å", "energy_meV_per_magnetic_atom": -12.6}, {"order": "parallel spins (1.0 μB on Co)", "energy_meV_per_magnetic_atom": 0}]}, "structure": {"cell": {"a": 6.003}, "sites": [["Nb", "4a", 0, 0, 0], ["Co", "4c", 0.25, 0.25, 0.25], ["Rh", "4d", 0.75, 0.75, 0.75], ["Cu", "4b", 0.5, 0.5, 0.5]], "relaxed_in": "r²SCAN", "starting_structure": "a calculated one from the Alexandria database"}, "ground_state": {"method": "r²SCAN", "program": "dft", "energy_above_hull_meV_per_atom": 65}, "notes_on_the_results": {"notes": ["By their coarse meshes of k-points, the list's energies can be several meV off.", "Spins are opposed in 2/3 of the Co–Co pairs at 4.24 Å and in none at 6.00 Å. The spins form alternating (100) layers, 3.0 Å apart.", "This is the lowest state found from five collinear starts. The list's distances and energies, per Co, are from rougher runs with fewer k-points, on the structure relaxed from parallel spins. With the two compared states relaxed and with the full k-points, this state lies 76 meV per Co below parallel spins. The list leaves out the state without moments, which lies at +49.", "In its magnetic order, a distortion strains the crystal by up to 2.6%, which is averaged out in the structure that is given."]}}